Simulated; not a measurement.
{"formula": "Sr2Ca2Mn3TiO12", "space_group": "Pm", "property": "refractive index and optical absorption", "method": {"name": "r²SCAN+U by independent particles, moved to HSE06's gap, without excitons, local fields, phonons or spin–orbit coupling", "program": "dft", "known_error": "We have no test on magnets, and in our tests on 54 other crystals with direct gaps over 1.2 eV, it missed the refractive index measured below the gap by 3% on average."}, "notes": ["In a magnet one shift for all transitions is crude, and those within an ion's own shell, which colour many such crystals, are missing.", "The onsets share the error of HSE06's gap. In our tests on 44 magnetic insulators of 3d metals, HSE06 missed the measured gap, mostly an edge of absorption, by 0.7 eV on average, and was usually too wide.", "The remaining notes are on the crystal's structure and ground state.", "In our tests on oxides, the gap in r²SCAN with a U missed measured ones by 0.5 eV on average, and was about as often too wide as too narrow.", "r²SCAN+U can choose the wrong magnetic order, or give one to a crystal that really has none."], "values": {"refractive_index_at_long_wavelengths": 2.5, "electronic_permittivity": 6.24, "refractive_index_at_589_nm": 2.8, "refractive_index_at_589_nm_by_polarisation": {"along a": 2.75, "along b": 2.82, "along c": 2.84}, "birefringence_at_long_wavelengths": 0.029, "birefringence_at_589_nm": 0.087, "abbe_number": null, "onset_of_direct_absorption_at_1_per_μm_eV": 2.37, "onset_above_band_gap_eV": 0.26, "onset_of_direct_absorption_at_10_per_μm_eV": 2.65, "direct_absorption_at_589_nm_per_μm": 0, "efficiency_of_an_ideal_solar_cell_0.5_μm_thick_by_direct_absorption_percent": 13.9}, "structure": {"cell": {"a": 7.58, "b": 7.583, "c": 7.582, "beta": 90.05}, "sites": [["Sr", "1a", 0.0003, 0, 0.0001], ["Sr", "1a", 0.5037, 0, 0.5072], ["Sr", "1b", -0.0123, 0.5, -0.0005], ["Sr", "1b", 0.4829, 0.5, 0.0015], ["Ca", "1a", 0.0154, 0, 0.5047], ["Ca", "1a", 0.4929, 0, 1.0009], ["Ca", "1b", -0.0017, 0.5, 0.5073], ["Ca", "1b", 0.4864, 0.5, 0.5083], ["Mn", "2c", 0.2457, 0.2508, 0.2558], ["Mn", "2c", 0.2452, 0.2504, 0.7515], ["Mn", "2c", 0.7457, 0.2494, 0.7514], ["Ti", "2c", 0.746, 0.2494, 0.2569], ["O", "1a", 0.2659, 0, 0.2779], ["O", "1a", 0.2555, 0, 0.7286], ["O", "1a", 0.7152, 0, 0.2214], ["O", "1a", 0.7221, 0, 0.7913], ["O", "1b", 0.2204, 0.5, 0.2335], ["O", "1b", 0.2307, 0.5, 0.7716], ["O", "1b", 0.7686, 0.5, 0.289], ["O", "1b", 0.7609, 0.5, 0.7104], ["O", "2c", 0.0003, 0.2287, 0.2379], ["O", "2c", 0.2177, 0.2741, 0.5041], ["O", "2c", 0.2743, 0.2245, 0.0026], ["O", "2c", 0.4911, 0.2768, 0.2803], ["O", "2c", 0.495, 0.2689, 0.7249], ["O", "2c", 0.7289, 0.279, -0.0016], ["O", "2c", 0.7723, 0.2107, 0.5083], ["O", "2c", 0.9967, 0.2373, 0.7716]], "relaxed_in": "r²SCAN+U (U = 1.7 eV on Mn and 1.4 eV on Ti)", "starting_structure": "a calculated one from the Materials Project"}, "ground_state": {"method": "r²SCAN+U", "program": "dft", "energy_above_hull_meV_per_atom": 34, "magnetic_order": "antiferromagnetic"}, "notes_on_the_results": {"notes": ["Every transition is moved up by 1.03 eV, which makes the least direct gap 2.10 eV, as in HSE06. That is also its band gap.", "The transition across r²SCAN+U's least direct gap is forbidden or nearly so: its Kane energy 2|p|²/m is under 0.01 eV. The first transition at that point whose mean Kane energy is 1 eV or more lies 0.75 eV higher.", "Some polarisation reaches 1 per μm at 2.34 eV, and at 2.46 eV all of them do, a spread of 0.11 eV. The first polarisation lies along c and the last along a, 90° apart.", "Up to 9 eV, the mean ε₂, smoothed by 0.1 eV, has peaks of 6.0 at 3.2 eV and 7.5 at 5.0 eV.", "The mean index rises by 0.4418 from 656 to 486 nm, for an Abbe number of 4.1, which doesn't count, since the crystal absorbs at or near those wavelengths.", "Sunlight (AM1.5G) offers 12.4 mA/cm² above the band gap of 2.10 eV, of which a film 500 nm thick on a mirror, with no reflection at its front, absorbs 8.4. With only the radiative loss of a perfect absorber with that gap, a film's efficiency would be 13.9%."]}, "run_times": {"this_property": ["HSE06 single point with band energies (80 atoms, 9 k-points, bands at 1 k-point, spin-polarised): 2.7 min on 32 vCPUs (Intel Xeon).", "r²SCAN+U single point with independent-particle optics (80 atoms, 48 k-points, 24-point k-mesh for the optics, 701 bands, k·p interpolation between the k-points, spin-polarised): 14 min on 16 vCPUs (Intel Xeon).", "r²SCAN+U single point with independent-particle optics (80 atoms, 48 k-points, 1 k-point for the optics, 257 empty bands, spin-polarised): 12 min on 16 vCPUs (Intel Xeon).", "Together these used 8.3 vCPU-hours."]}}